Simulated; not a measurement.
{"formula": "V5GaC2", "space_group": "Immm", "property": "electric field gradients and quadrupole couplings", "method": {"name": "r²SCAN", "program": "dft", "known_error": "In our tests on 74 crystals, 83 quadrupole couplings of various elements lay typically 10% from the measured ones, and within 25% four times in five, though small ones can be far off."}, "notes": ["The gradients are for atoms at rest. Vzz is the tensor's principal value of largest size. A coupling is the size of eQVzz/h, for the isotope's tabulated quadrupole moment Q (Stone, IAEA, INDC(NDS)-0833, 2021). A site's number counts its element's sites in the structure's order."], "caution": "Some of these results are doubtful; see the notes after them.", "structure": {"cell": {"a": 3.057, "b": 5.385, "c": 10.996}, "sites": [["V", "2a", 0, 0, 0], ["V", "8l", 0, 0.2542, 0.3475], ["Ga", "2d", 0.5, 0, 0.5], ["C", "4i", 0, 0, 0.1978]], "relaxed_in": "r²SCAN", "starting_structure": "a calculated one from the Alexandria database"}, "values": {"sites": {"V1": {"Vzz_1e21_V_per_m2": 3.98, "asymmetry": 0.14, "isotope": "51V", "quadrupole_coupling_size_MHz": 5.01, "highest_NQR_line_MHz": 1.07}, "V2": {"Vzz_1e21_V_per_m2": -5.53, "asymmetry": 0.03, "isotope": "51V", "quadrupole_coupling_size_MHz": 6.95, "highest_NQR_line_MHz": 1.49}, "Ga": {"Vzz_1e21_V_per_m2": 7.63, "asymmetry": 0.01, "Vzz_axis": "along a", "isotope": "69Ga", "quadrupole_coupling_size_MHz": 31.6, "highest_NQR_line_MHz": 15.8}, "C": {"Vzz_1e21_V_per_m2": -0.07, "asymmetry": 0.5}}}, "ground_state": {"method": "r²SCAN", "program": "dft", "energy_above_hull_meV_per_atom": 48, "magnetic_order": "none"}, "notes_on_the_results": {"notes": ["By Löwdin's projections, Ga's p orbital along the axis of Vzz holds 0.79 electrons, and the two across it 0.99 each on average. These counts move charge from anions to cations, so they compare only between sites with like neighbours, and to about 0.03 electron. In our tests an imbalance of under 0.2 electron followed the gradient poorly.", "At V1, V2 and C, a coarser mesh of k-points may change the gradient by up to a quarter, or by 0.04 × 10²¹ V/m² where it is small."]}, "run_times": {"this_property": ["r²SCAN single point with electric field gradients, 2 runs (8 atoms): 14 s (2,160 k-points) and 24 s (5,184 k-points) on 16 vCPUs (AMD EPYC).", "r²SCAN single point (8 atoms, 1,024 k-points): 26 s on 4 vCPUs (AMD EPYC).", "Together these used 12 vCPU-minutes."]}}